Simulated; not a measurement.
{"molecule": "GaCl3(OMe2)", "what": "The cross section and rate for the ionisation of trichloro(dimethyl ether)gallium by electrons, with its polarisability, in the gas", "formula": "C2H6Cl3GaO", "ligands": {"OMe2": "dimethyl ether"}, "about": "Each species is calculated as one molecule in vacuum, in its lowest form found. Molecules are chosen to fill series, and some have never been made.", "series": ["The ions of MCl3(OMe2), in the gas", "The ions of Ga(OMe2)X3, in the gas", "The ions of GaCl3L (L neutral), in the gas"], "method": {"structure": "The lowest form found of the neutral, a singlet, from starts that the learned potential OrbMol-v2 proposed. It was relaxed in ωB97X-D3(BJ), in PySCF.", "cross_section": "The binary-encounter-Bethe (BEB) model of Kim and Rudd (Phys. Rev. A 50, 3954), a formula with no fitted constant, on the binding and kinetic energies of Hartree–Fock orbitals from PySCF 2.15.1. Those are in def2-TZVP. The level with the largest share (95%) of the orbital that ωB97X-D3(BJ)'s ion lacks is moved to ωB97M-V's vertical ionisation energy, as is any that lies above that, and the others keep Hartree–Fock's energies, which are often too deep. The rates depend strongly on those levels, so they're rougher than the peak. It's the total over all the ions that a collision gives, but leaves out excitation followed by autoionisation. Orbitals of like energies are listed together. Atoms beyond Ne have that basis uncontracted, and SBKJC core potentials, after Huo and Kim (Chem. Phys. Lett. 319, 576). Ionisation from those cores is left out.", "on_G₀W₀'s_levels": "The same sum, on ωB97X-D3(BJ)'s orbitals in that basis, with their binding energies from PySCF's G₀W₀ (density-fitted, by analytic continuation), and with no level moved. Each estimates a band of the photoelectron spectrum, without spin–orbit coupling, though beyond about 20 eV a real band often breaks up into satellites. Levels that DFT puts deeper than 40 eV only keep DFT's energies, and are marked so. A level's make-up is Löwdin's, in the free atoms' orbitals.", "dipole_and_polarisability": "ωB97M-V without its VV10 term, in PySCF, with all electrons in x2c-TZVPPall and diffuse functions. The polarisability is the electronic part alone, from the dipole in small static fields."}, "checks_against_measurements": ["On 13 measured peak cross sections of main-group molecules (etchants, CO2 and halides of Si, Ga, Ge and Sn), BEB on Hartree–Fock's levels is off by a mean of 1.54 Å² (20.6%), and it misses the limits that were set beforehand (20% in values, 50% in their differences, and 85% of those with the right sign). Its mean signed error is -9.8%, and its largest is 3.71 Å². Its differences between related molecules are 38% off, and 10 of the 11 that are clearly not zero have the right sign. On those 13, BEB on G₀W₀'s levels is off by 22.7%, and misses the limits too. On 7 more (alcohols, oxides of nitrogen and C2H2), which are too few to judge, the two are off by 12.5% and 20.6%, or 16.1% and 19.5% with a rough value for SiMe4.", "The rates, and the cross sections away from the peak, aren't checked.", "On 240 measured photoelectron bands up to 20 eV, of 50 small closed-shell molecules with no metal (matched in order), G₀W₀ is off by a mean of 0.24 eV (1.6%) and at most 1.0 eV, which passes the limit of 3% that was set beforehand. On 58 measured first bands of closed shells, many with heavy atoms, G₀W₀ is off by a mean of 0.15 eV (1.3%) and at most 0.5 eV, which passes the limit of 3% that was set beforehand. Radicals' aren't checked.", "On 16 measured polarisabilities (of hydrides, halides, three metallocenes and OsO4), ωB97M-V is off by a mean of 0.31 Å³ (3.6%), which passes the limit of 6% that was set beforehand, as do its trends. It had no case like this one, so this counts as unchecked."], "vertical_ionisation_energy_eV": {"ωB97M-V": 11.09, "PBE0-D3(BJ)": 10.56, "r²SCAN-D4": 10.24, "B2GP-PLYP-D3(BJ)": 10.89, "CCSD(T)": 11.17}, "Hartree–Fock_orbitals_[binding_eV,kinetic_eV,electrons]": [[12.0, 24.0, 2, "moved to the ionisation energy"], [12.3, 26.1, 8], [12.7, 25.7, 2], [13.6, 33.2, 2], [13.8, 24.8, 2], [14.2, 41.2, 2], [15.2, 40.3, 2], [16.0, 32.9, 2], [16.5, 27.2, 4], [19.2, 44.2, 2], [19.7, 39.0, 2], [20.4, 39.7, 2], [25.6, 43.9, 2], [27.9, 41.3, 2], [28.7, 29.6, 4], [29.3, 22.9, 2], [33.7, 343.0, 10], [39.8, 70.1, 2], [124.7, 166.7, 6], [180.6, 88.5, 2], [308.2, 436.0, 4], [562.2, 794.4, 2]], "BEB_cross_section_Å²": {"12 eV": 0.108, "15 eV": 1.86, "20 eV": 5.84, "30 eV": 11.7, "50 eV": 16.9, "70 eV": 18.1, "100 eV": 17.8, "200 eV": 14.3, "500 eV": 8.61, "1000 eV": 5.31}, "its_peak": {"eV": 77, "Å²": 18.2}, "BEB_rate_coefficient_for_Maxwellian_electrons_m³_per_s": {"kT = 2 eV": {"value": 2.4e-16, "with_the_methods'_highest_and_lowest_ionisation_energies": [2.4e-16, 2.9e-16]}, "kT = 3 eV": {"value": 2.6e-15, "with_the_methods'_highest_and_lowest_ionisation_energies": [2.6e-15, 2.9e-15]}, "kT = 5 eV": {"value": 2e-14, "with_the_methods'_highest_and_lowest_ionisation_energies": [2e-14, 2.1e-14]}, "kT = 10 eV": {"value": 1.2e-13, "with_the_methods'_highest_and_lowest_ionisation_energies": [1.1e-13, 1.2e-13]}}, "on_G₀W₀'s_levels": {"G₀W₀_levels_[binding_eV,kinetic_eV,electrons,make-up]": [[11.3, 24.3, 2, "100% Cl 3p"], [11.6, 27.6, 8, "98% Cl 3p"], [11.9, 30.3, 2, "81% Cl 3p"], [12.5, 47.7, 2, "44% O 2p, 27% Cl 3p"], [13.0, 25.9, 2, "84% Cl 3p"], [13.1, 29.4, 2, "67% Cl 3p"], [14.1, 44.5, 2, "30% O 2p, 21% C 2p"], [15.1, 33.0, 2, "54% C 2p, 35% H 1s"], [15.5, 25.4, 2, "42% Cl 3p"], [15.7, 28.8, 2, "60% C 2p, 36% H 1s"], [17.9, 45.5, 2, "39% C 2p, 36% O 2p"], [18.0, 36.6, 2, "43% C 2p, 33% O 2p"], [18.5, 39.0, 2, "37% O 2p, 30% C 2p"], [22.9, 47.9, 2, "34% C 2s, 34% H 1s"], [24.2, 81.9, 2, "71% Cl 3s"], [24.6, 60.1, 2, "31% C 2s, 24% Cl 3s"], [24.7, 69.2, 2, "45% Cl 3s"], [24.9, 80.0, 2, "66% Cl 3s"], [27.4, 282.3, 6, "81% Ga 3d"], [27.4, 351.1, 4, "99% Ga 3d"], [34.0, 69.5, 2, "62% O 2s"], [106.6, 165.5, 6, "100% Ga 3p", "DFT's"], [157.4, 87.8, 2, "100% Ga 3s", "DFT's"], [282.1, 435.6, 4, "99% C 1s", "DFT's"], [525.7, 793.8, 2, "100% O 1s", "DFT's"]], "BEB_cross_section_Å²": {"12 eV": 0.264, "15 eV": 2.6, "20 eV": 7.14, "30 eV": 13.6, "50 eV": 18.9, "70 eV": 20.0, "100 eV": 19.6, "200 eV": 15.8, "500 eV": 9.49, "1000 eV": 5.86}, "its_peak": {"eV": 75, "Å²": 20.1}, "BEB_rate_coefficient_for_Maxwellian_electrons_m³_per_s": {"kT = 2 eV": 3.4e-16, "kT = 3 eV": 3.4e-15, "kT = 5 eV": 2.5e-14, "kT = 10 eV": 1.3e-13}, "agreement": "Its first level, at 11.28 eV, is 2% above ωB97M-V's vertical ionisation energy without its spin–orbit shift. Its peak is 10% above that on Hartree–Fock's levels, and its rate at kT = 3 eV is 31% above theirs."}, "in_ωB97M-V": {"dipole_moment_D": 5.71, "mean_polarisability_Å³": 14.7}, "atoms_in_ωB97X-D3(BJ)_Å": "Ga 0.000 0.000 0.000; Cl 1.536 0.378 -1.443; Cl -1.229 -1.734 -0.340; Cl -0.970 1.700 0.869; C 1.981 -1.780 1.266; O 1.077 -0.700 1.570; C 0.329 -0.922 2.781; H 2.684 -1.896 2.103; H 1.412 -2.708 1.103; H 2.520 -1.500 0.353; H -0.298 -0.037 2.939; H 1.037 -1.041 3.614; H -0.299 -1.820 2.673", "run_times": ["ωB97X-D3(BJ) relaxations of a neutral species, with its vibrations, and its single points in four functionals and with spin–orbit coupling, and its ions at that structure, its Hartree–Fock orbitals and its dipole in small fields, in PySCF (13 atoms): 681 s on 8 vCPUs (AMD EPYC).", "ωB97X-D3(BJ) single points of a neutral and its cation, with the neutral's Hartree–Fock orbitals and G0W0 levels, in PySCF (13 atoms): 334 s on 8 vCPUs (AMD EPYC)."]}